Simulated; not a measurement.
{"material": "GaSb/Hg₀.₅Zn₀.₀₆₂₅Cd₀.₄₃₇₅S₀.₅Te₀.₅ on GaSb(110)", "family": "junctions between semiconductors of different families", "design": {"substrate": "GaSb", "face": "110", "first": "GaSb", "second": "Hg0.5Zn0.0625Cd0.4375S0.5Te0.5"}, "method": "VASP, version 6.6.1. Each layer is strained to the substrate's lattice and relaxed in r²SCAN+rVV10, an alloy as one quasirandom cell of 32 atoms. Its band edges are HSE06's, plus the shift that spin–orbit coupling gives the valence edge at Γ in r²SCAN. An alloy's conduction edge is the centre of its lowest valley, by our own unfolding of the cell's states. A cubic alloy's valence edge comes from the centre of its cell's three top levels, which our own code splits again by the standard three-band formula, with the parent crystals' calculated splitting under that strain and the cell's own strength of spin–orbit coupling. A superlattice of the two, of 24 to 128 atoms and relaxed in r²SCAN, lines them up by the electrostatic potential at its inner atoms. Our own optimiser moves the atoms, and a step whose electrons don't converge is discarded and repeated with another algorithm.", "check_against_measurements": {"summary": "Against 14 measured junctions between families, the barrier for holes missed by 0.38 eV on average and by up to 0.75. Ten have germanium or its tin alloy as one side, six of them from one laboratory, and all ten steps came out too large in size. Only two join a III–V to a II–VI, and both came out about 0.2 eV too small. The other two, with silicon and copper chloride, came out 0.6 eV too small, and silicon-rich layers were left out of these rules after that was seen. Ten were measured on (001), where the offset depends on the interface's make-up, and all were calculated on (110). Barriers for electrons missed by 0.34 on average, their changes were no better than predicting none, and the gaps weren't scored.", "properties": {"barrier for holes": {"bar": "missed, with values 0.38 eV off on average against a bar of 0.34, though its error in a change is 0.17 where predicting no change has 0.49", "least_change_taken_as_resolved": "0.65 eV"}}, "failed": {"barrier for electrons": "an error in a change of 0.34 eV, against a bar of 0.17 and 0.33 for predicting no change"}}, "no_result": "The superlattice's relaxation did not settle.", "run_times": ["r²SCAN+rVV10 relaxation of a strained layer in VASP, 2 runs (4 to 32 atoms): 118 to 4,218 s each on 16 vCPUs (AMD EPYC).", "r²SCAN and HSE06 levels of a strained layer in VASP, 2 runs (4 to 32 atoms): 167 to 2,634 s each on 16 vCPUs (AMD EPYC, Intel Xeon).", "r²SCAN levels of a strained layer, without and with spin–orbit coupling, in VASP, 2 runs (4 to 32 atoms): 142 to 878 s each on 16 vCPUs (AMD EPYC).", "r²SCAN relaxation of the superlattice in VASP, 3 runs (128 atoms): 4,486 to 7,039 s each on 60 vCPUs (AMD EPYC)."]}